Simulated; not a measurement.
{"material": "amorphous SiO₂/largely crystalline HfO₂ with an oxide layer of 75% Sm and 25% Al", "family": "dipole layers between amorphous silica and largely crystalline hafnia", "design": {"dopant": "Sm", "codopant": "Al", "share": 25}, "added_cations_1e14_per_cm2": {"Al": 1.81, "Sm": 5.44}, "method": "Learned potentials made this structure. NEP89 quenched the two films, and PET-MAD relaxed them, and then, with every mass set to 25 u, melted the middle of the stack at 5000 K, held it at 3200 K for 4.5 ps, cooled it to 1400 K in 9 ps and then to 100 K, and relaxed it. r²SCAN in our DFT code at 500 eV (PAW, Γ point, dipole correction) then relaxed it for up to 12 steps, towards 0.12 eV/Å. Atoms tagged 0 stayed where the potentials put them, and those tagged 2 moved as one body. The undoped stacks' and crystalline oxides' values were calculated beforehand in our DFT code, with the same PAW files. A threshold shift is the vacuum step of a blank, which is the same stack with a layer of HfO₂, less this stack's. The learned potential is poor for open 4f shells, so it melted Y in place of Sm, and only the DFT relaxation tells the two apart. There Sm is trivalent, with its 4f electrons held in the core, so their levels are left out of the gap.", "check_against_measurements": "This method missed its check: for six elements, differences between mean shifts were 0.32 V off, where 0.25 was allowed and predicting no change gives 0.44. That supports a large change's direction, and not its size. The other quantities are unchecked. Measured with Al alone, in other stacks: +40 mV for each 10¹⁴/cm² (Suarez-Segovia et al., IEEE Electron Device Letters), and +0.12 V for 0.56 nm of its oxide (Zheng et al., IEEE Transactions on Electron Devices, 2022). No measured shift was compared for Sm.", "limits": "There is no silicon channel, gate metal or fixed charge, and the layer was put at the interface by hand. The potentials have no explicit long-range electrostatics. PET-MAD's energies favour large dipoles more than r²SCAN's do, so it probably exaggerates differences between layers. The slab's free faces can set its gap. The melt's height is fixed by an assumed volume for each oxide, which the added thickness mostly repeats.", "note": "This is one small glass. Its step scatters from glass to glass by 0.6 to 1.2 V, depending on the layer, so only the mean of many is a prediction. A state's shares are as our DFT code divides it among the atoms, and another division would give other shares.", "caution": "Some of these results are doubtful; see the notes after them.", "zero_of_the_shifts": "The blank only adds HfO₂ to HfO₂, which should shift nothing, yet its vacuum step lies 0.26 ± 0.05 V from that of the stack with no layer, for an unknown cause. So the zero of these shifts is unsure by about that much, and those from the blank were mostly more negative than the measured ones.", "threshold_shift_of_all_cells_V": {"mean": -0.41, "standard_error": 0.08, "cells": 128, "mean_from_the_stack_with_no_layer": -0.145}, "r2SCAN": {"vacuum_step_hafnia_less_silica_eV": -0.597, "slab_gap_eV": 4.037, "highest_filled_state_shares": {"Si": 0.0, "O": 0.93, "Hf": 0.01, "Sm": 0.03, "Al": 0.02}, "lowest_empty_state_shares": {"Si": 0.0, "O": 0.39, "Hf": 0.61, "Sm": 0.0, "Al": 0.0}, "threshold_shift_V": -0.644, "largest_force_left_eV_per_angstrom": 0.464, "dopants": {"Al": {"effective_coordination_number": 4.29, "oxygen_bond_angstrom": 1.816, "share_of_its_oxygens_on_Si": 0.5, "share_of_its_oxygens_on_Hf": 0.12}, "Sm": {"effective_coordination_number": 5.52, "oxygen_bond_angstrom": 2.343, "share_of_its_oxygens_on_Si": 0.26, "share_of_its_oxygens_on_Hf": 0.63}}, "Si_O_Si_bridges": 44, "oxygens_on_one_Si": 8, "O_O_bonds": 0}, "structure_from_the_learned_potentials": {"cell_angstrom": [10.5, 10.5, 29.0], "elements": "Si Si O O O O Si Si O Si Si Si O O Si O O O O O Si Si Si O Si Si O O Si Si O Si O O O O O Si Si O O O O O O O O O O O Si O Si O O O Si O O O Si O O O O O O O O Si Si O O O O O Hf Hf Hf O O O Hf O O O O O Hf O Hf O Hf O O O O Hf O O Hf O Hf Hf Hf O O Hf Hf O Hf O O O O O Hf O O O O O Hf Hf Hf O Hf O Hf O O O O O O Hf O O O O O Hf O Hf O Sm O O Sm O O O O Sm Al Sm Sm O O Al O Sm O O", "tags": "11101110100010000010101010011111000100001110011001001010010111100110010111211111121212222121212112221222111211222212111221212112221111222222112111111111111111111111", "positions_angstrom": [[0.16, 0.23, 10.914], [8.178, 0.994, 9.15], [2.029, 5.768, 9.574], [2.651, 1.291, 7.182], [10.462, 9.547, 12.001], [7.865, 9.384, 12.322], [3.853, 8.308, 12.402], [8.625, 1.405, 6.072], [8.82, 7.891, 18.301], [2.862, 2.906, 7.112], [1.826, 6.92, 8.465], [10.411, 3.842, 6.023], [3.573, 6.712, 12.554], [6.499, 3.457, 7.346], [7.624, 4.631, 7.39], [4.256, 3.054, 6.191], [7.015, 5.874, 6.566], [8.949, 10.359, 5.65], [5.428, 8.496, 12.075], [7.37, 8.236, 5.524], [9.267, 9.568, 13.133], [3.783, 0.12, 7.219], [2.694, 4.339, 9.955], [3.461, 9.398, 6.188], [6.97, 8.164, 11.766], [7.291, 8.768, 8.73], [8.755, 1.414, 7.715], [7.771, 4.64, 14.191], [0.247, 3.259, 11.597], [8.071, 3.908, 10.208], [8.714, 0.921, 18.094], [3.927, 5.138, 12.607], [2.096, 7.242, 5.319], [6.136, 8.044, 7.84], [7.091, 1.838, 5.586], [3.008, 4.395, 13.718], [9.135, 4.276, 6.935], [0.604, 6.722, 5.806], [6.324, 7.329, 6.377], [3.176, 3.6, 8.571], [0.1, 1.62, 11.768], [1.454, 0.827, 14.229], [7.666, 2.35, 9.889], [7.843, 4.937, 8.953], [9.776, 2.42, 5.44], [7.31, 8.017, 10.174], [1.573, 8.366, 9.128], [1.421, 3.504, 6.606], [3.222, 7.095, 7.642], [9.629, 3.922, 10.646], [3.409, 7.758, 6.164], [8.639, 8.682, 7.771], [7.049, 5.196, 12.876], [4.869, 7.239, 5.655], [3.152, 8.941, 11.107], [10.0, 7.893, 5.541], [8.78, 8.806, 6.123], [1.556, 0.212, 10.108], [7.026, 10.352, 8.978], [7.234, 4.408, 11.482], [2.536, 4.602, 15.303], [7.339, 6.792, 12.597], [1.62, 3.476, 10.792], [5.224, 0.85, 6.995], [3.758, 9.966, 8.68], [0.111, 3.529, 13.179], [3.868, 4.564, 11.079], [0.204, 5.249, 5.186], [0.657, 6.54, 7.424], [2.571, 9.504, 9.727], [5.748, 2.313, 6.474], [9.392, 0.283, 9.934], [3.379, 3.848, 18.792], [5.995, 2.587, 19.913], [7.962, 2.582, 23.809], [1.026, 2.56, 20.068], [7.695, 6.139, 18.354], [4.98, 4.543, 19.685], [4.929, 7.852, 19.555], [3.64, 8.039, 17.795], [3.663, 5.596, 16.012], [2.712, 6.086, 23.803], [10.237, 7.806, 19.722], [10.403, 2.584, 23.752], [9.343, 8.408, 14.254], [7.964, 6.08, 23.804], [2.705, 9.585, 23.806], [10.357, 7.837, 21.795], [9.108, 7.833, 23.382], [8.892, 2.593, 19.955], [6.521, 9.581, 22.281], [0.821, 0.831, 18.019], [9.109, 0.83, 23.384], [1.003, 6.02, 20.127], [7.634, 4.328, 21.992], [1.055, 7.886, 18.24], [9.046, 9.666, 20.004], [3.855, 0.832, 23.382], [5.107, 0.831, 21.797], [7.636, 0.829, 21.996], [2.069, 2.604, 17.984], [5.108, 7.83, 21.795], [3.855, 7.834, 23.379], [3.858, 4.333, 23.383], [10.114, 0.917, 19.714], [6.284, 9.566, 20.144], [1.111, 5.31, 15.48], [1.272, 6.086, 22.276], [7.676, 9.551, 18.541], [6.33, 6.15, 20.122], [6.522, 6.08, 22.28], [7.635, 7.833, 21.994], [5.107, 4.332, 21.799], [10.359, 0.832, 21.796], [1.057, 9.656, 20.097], [10.404, 6.085, 23.749], [7.749, 7.881, 15.403], [6.162, 0.576, 18.078], [3.755, 9.49, 19.846], [2.385, 7.837, 21.988], [2.387, 0.836, 21.99], [3.809, 6.203, 19.711], [6.521, 2.578, 22.282], [7.447, 2.566, 18.297], [1.269, 9.586, 22.276], [8.666, 4.181, 17.999], [4.904, 0.662, 19.669], [10.399, 9.586, 23.751], [1.272, 2.585, 22.278], [2.71, 2.585, 23.808], [0.772, 4.239, 17.988], [8.098, 9.616, 16.46], [9.023, 5.991, 19.854], [6.116, 4.646, 17.996], [5.146, 9.581, 23.749], [9.109, 4.33, 23.379], [5.152, 2.581, 23.756], [5.154, 6.085, 23.755], [7.957, 9.582, 23.814], [2.386, 4.335, 21.992], [3.346, 1.061, 18.493], [10.117, 4.262, 19.664], [10.358, 4.331, 21.793], [2.243, 9.584, 18.319], [4.167, 0.031, 15.712], [6.2, 0.486, 15.829], [1.716, 9.603, 16.274], [3.31, 8.932, 13.8], [5.838, 4.575, 15.711], [6.206, 9.035, 14.864], [2.652, 3.18, 16.119], [8.407, 6.206, 16.417], [9.297, 0.501, 13.91], [9.66, 4.431, 15.753], [0.086, 1.848, 13.889], [2.251, 6.039, 18.174], [10.164, 0.183, 16.163], [10.096, 2.301, 15.576], [6.34, 7.88, 18.06], [2.634, 10.283, 14.903], [5.438, 4.935, 13.226], [4.433, 7.98, 15.705], [6.085, 6.635, 15.46], [6.826, 2.602, 16.337]]}, "structure_after_r2SCAN": {"cell_angstrom": [10.5, 10.5, 29.0], "elements": "Si Si O O O O Si Si O Si Si Si O O Si O O O O O Si Si Si O Si Si O O Si Si O Si O O O O O Si Si O O O O O O O O O O O Si O Si O O O Si O O O Si O O O O O O O O Si Si O O O O O Hf Hf Hf O O O Hf O O O O O Hf O Hf O Hf O O O O Hf O O Hf O Hf Hf Hf O O Hf Hf O Hf O O O O O Hf O O O O O Hf Hf Hf O Hf O Hf O O O O O O Hf O O O O O Hf O Hf O Sm O O Sm O O O O Sm Al Sm Sm O O Al O Sm O O", "tags": "11101110100010000010101010011111000100001110011001001010010111100110010111211111121212222121212112221222111211222212111221212112221111222222112111111111111111111111", "positions_angstrom": [[0.207, 0.23, 10.861], [8.171, 0.997, 9.149], [1.981, 5.771, 9.56], [2.651, 1.291, 7.182], [10.554, 9.516, 11.909], [7.96, 9.427, 12.273], [4.053, 8.496, 12.287], [8.625, 1.405, 6.072], [9.691, 8.083, 18.126], [2.862, 2.906, 7.112], [1.826, 6.92, 8.465], [10.411, 3.842, 6.023], [3.744, 6.937, 12.697], [6.499, 3.457, 7.346], [7.624, 4.631, 7.39], [4.256, 3.054, 6.191], [7.015, 5.874, 6.566], [8.949, 10.359, 5.65], [5.578, 8.544, 11.768], [7.37, 8.236, 5.524], [9.381, 9.536, 13.074], [3.783, 0.12, 7.219], [2.74, 4.397, 9.942], [3.461, 9.398, 6.188], [7.133, 8.183, 11.672], [7.291, 8.768, 8.73], [8.755, 1.414, 7.715], [7.849, 4.652, 14.054], [0.317, 3.254, 11.524], [8.102, 3.88, 10.169], [9.601, 1.084, 18.012], [4.021, 5.327, 12.555], [2.096, 7.242, 5.319], [6.136, 8.044, 7.84], [7.091, 1.838, 5.586], [3.079, 4.519, 13.565], [9.135, 4.276, 6.935], [0.604, 6.722, 5.806], [6.324, 7.329, 6.377], [3.176, 3.6, 8.571], [0.262, 1.608, 11.741], [1.818, 0.888, 14.126], [7.628, 2.348, 9.854], [7.843, 4.937, 8.953], [9.776, 2.42, 5.44], [7.519, 7.986, 10.108], [1.554, 8.375, 9.093], [1.421, 3.504, 6.606], [3.222, 7.095, 7.642], [9.685, 3.826, 10.537], [3.409, 7.758, 6.164], [8.639, 8.682, 7.771], [7.112, 5.25, 12.78], [4.869, 7.239, 5.655], [3.156, 8.933, 11.044], [10.0, 7.893, 5.541], [8.78, 8.806, 6.123], [1.569, 0.236, 10.007], [7.026, 10.352, 8.978], [7.294, 4.382, 11.44], [2.747, 4.704, 15.186], [7.455, 6.806, 12.455], [1.715, 3.496, 10.788], [5.224, 0.85, 6.995], [3.758, 9.966, 8.68], [0.161, 3.522, 13.101], [3.909, 4.805, 11.004], [0.204, 5.249, 5.186], [0.657, 6.54, 7.424], [2.562, 9.504, 9.685], [5.748, 2.313, 6.474], [9.404, 0.343, 9.944], [4.367, 4.077, 18.458], [6.903, 2.806, 19.811], [8.9, 2.818, 23.685], [1.956, 2.746, 19.956], [8.551, 6.309, 18.267], [5.848, 4.763, 19.579], [5.833, 8.056, 19.426], [4.503, 8.218, 17.729], [3.863, 5.77, 15.818], [3.65, 6.322, 23.679], [11.104, 8.051, 19.581], [11.341, 2.82, 23.628], [9.436, 8.339, 14.128], [8.902, 6.316, 23.68], [3.643, 9.821, 23.683], [11.295, 8.073, 21.672], [10.046, 8.069, 23.258], [9.806, 2.77, 19.866], [7.459, 9.817, 22.158], [1.709, 1.004, 17.894], [10.047, 1.066, 23.26], [1.89, 6.325, 20.033], [8.572, 4.564, 21.869], [1.865, 8.251, 18.019], [9.948, 9.851, 19.858], [4.793, 1.069, 23.258], [6.045, 1.068, 21.674], [8.575, 1.065, 21.872], [2.903, 2.81, 17.928], [6.046, 8.067, 21.671], [4.793, 8.07, 23.255], [4.796, 4.57, 23.26], [11.022, 1.095, 19.612], [7.191, 9.784, 19.993], [1.29, 5.292, 15.342], [2.21, 6.322, 22.152], [8.536, 9.758, 18.378], [7.235, 6.38, 20.007], [7.46, 6.316, 22.157], [8.574, 8.069, 21.87], [6.045, 4.568, 21.675], [11.297, 1.069, 21.672], [1.986, 9.899, 19.999], [11.342, 6.321, 23.625], [8.003, 8.016, 15.573], [7.02, 0.84, 17.914], [4.683, 9.713, 19.728], [3.323, 8.073, 21.864], [3.325, 1.072, 21.867], [4.707, 6.412, 19.678], [7.459, 2.815, 22.158], [8.352, 2.713, 18.223], [2.207, 9.822, 22.153], [9.495, 4.4, 17.972], [5.829, 0.892, 19.543], [11.338, 9.822, 23.628], [2.21, 2.821, 22.155], [3.648, 2.821, 23.684], [1.676, 4.442, 18.018], [8.773, 9.814, 16.319], [9.932, 6.238, 19.756], [6.911, 4.943, 17.916], [6.084, 9.817, 23.626], [10.047, 4.566, 23.256], [6.09, 2.817, 23.632], [6.092, 6.321, 23.631], [8.895, 9.818, 23.691], [3.324, 4.571, 21.869], [4.249, 1.293, 18.401], [10.957, 4.482, 19.588], [11.296, 4.567, 21.67], [3.199, 9.844, 18.246], [4.97, 1.288, 14.79], [7.02, 0.881, 15.438], [3.054, 10.014, 16.127], [3.795, 9.374, 13.599], [6.119, 4.625, 15.768], [6.47, 9.241, 15.063], [3.095, 3.306, 15.975], [8.859, 6.324, 16.271], [9.489, 0.496, 13.794], [9.791, 4.398, 15.434], [0.338, 1.79, 13.754], [3.096, 6.265, 18.116], [10.998, 0.198, 16.099], [10.464, 2.224, 15.441], [7.228, 8.067, 17.876], [3.447, 10.908, 14.609], [5.52, 5.079, 13.13], [4.614, 8.066, 15.453], [6.397, 6.724, 15.396], [7.75, 2.962, 16.307]]}, "notes_on_the_results": {"known_limit": "Where our DFT code holds a lanthanide's 4f shell in the core, it uses pslibrary's PAW files with an added f projector. That projector was set by agreement with VASP, so a repeat in VASP isn't wholly independent. "}, "run_times": ["melt and quench of 2 cells with the learned potential PET-MAD, 64 runs (164 atoms): 2,030 to 4,439 s each on 4 vCPUs (AMD EPYC, Intel Xeon).", "r²SCAN relaxation in our DFT code, 128 runs (164 atoms): 111 to 1,265 s each on 16 vCPUs (AMD EPYC, Intel Xeon).", "HSE06 single point in our DFT code, 4 runs (164 atoms): 467 to 897 s each on 16 vCPUs (AMD EPYC, Intel Xeon)."]}